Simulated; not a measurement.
{"formula": "Sc5Sb4As", "space_group": "I4/mmm", "property": "Mössbauer parameters", "of": {"nucleus": "121Sb"}, "method": {"name": "r²SCAN", "program": "dft", "known_error": "In our tests its isomer shifts missed 16 measured ones by 0.5 mm/s on average, and its quadrupole couplings missed 83 measured ones of various elements, three of them Sb's, by 10% in the median."}, "notes": ["The parameters are for atoms at rest. Velocities are for the γ ray of 37.13 keV. The coupling is eQVzz, for the ground level's tabulated quadrupole moment Q of −543 mb (Stone, IAEA, INDC(NDS)-0833, 2021). A site's number counts its element's sites in the structure's order.", "The isomer shift is against InSb, from the density at the nucleus by a straight line that is fitted to the measured shifts of 16 sites. In our tests that line put InSb itself at +0.47 mm/s, and not at zero. How well it ranks similar crystals hasn't been tested.", "Spin–orbit coupling is left out, which can move the gradients at and beside Sb. In our tests it moved some heavy elements' by next to nothing, and Bi's in Bi₂Se₃ by over half."], "caution": "Some of these results are doubtful; see the notes after them.", "structure": {"cell": {"a": 4.11, "c": 28.991}, "sites": [["Sc", "2a", 0, 0, 0], ["Sc", "4e", 0, 0, 0.2006], ["Sc", "4e", 0, 0, 0.4063], ["Sb", "4e", 0, 0, 0.0993], ["Sb", "4e", 0, 0, 0.3023], ["As", "2b", 0, 0, 0.5]], "relaxed_in": "r²SCAN", "starting_structure": "a calculated one from the Alexandria database"}, "values": {"sites": {"Sb1": {"isomer_shift_mm_per_s": 1.28, "quadrupole_coupling_mm_per_s": 0.32, "Vzz_1e21_V_per_m2": -0.72, "asymmetry": 0, "Vzz_axis": "along c (towards a neighbouring Sc)"}, "Sb2": {"isomer_shift_mm_per_s": 1.24, "quadrupole_coupling_mm_per_s": -1.22, "Vzz_1e21_V_per_m2": 2.79, "asymmetry": 0, "Vzz_axis": "along c (towards a neighbouring Sc)"}}, "mean_isomer_shift_mm_per_s": 1.26}, "ground_state": {"method": "r²SCAN", "program": "dft", "energy_above_hull_meV_per_atom": 26, "magnetic_order": "none"}, "notes_on_the_results": {"notes": ["At Sb1, a coarser mesh of k-points changes the quadrupole coupling by 0.03 mm/s.", "By Löwdin's projections, Sb1's valence shell holds 1.60 s and 4.07 p electrons, of which the p orbital along the axis of Vzz holds 1.36 electrons, and the two across it 1.36 each on average; Sb2's valence shell holds 1.61 s and 4.08 p electrons, of which the p orbital along the axis of Vzz holds 1.36 electrons, and the two across it 1.36 each on average. These counts move charge from anions to cations, so they compare only between sites with like neighbours, and to about 0.03 electron. In our tests an imbalance of under 0.2 electron followed the gradient poorly. In a few test crystals an s electron was worth about −19 mm/s of shift, and a p electron +1."]}, "run_times": {"this_property": ["r²SCAN single point with electric field gradients, 2 runs (10 atoms): 13 s (1,024 k-points) and 15 s (1,600 k-points) on 16 vCPUs (AMD EPYC).", "r²SCAN single point (10 atoms, 400 k-points): 32 s on 4 vCPUs (AMD EPYC).", "Together these used 9.6 vCPU-minutes."]}}